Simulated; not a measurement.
{"formula": "FeCr2Ti3(PO4)6", "space_group": "P1", "property": "band gap", "method": {"name": "HSE06, without phonons or spin–orbit coupling", "program": "dft", "known_error": "In our tests on 44 magnetic insulators of 3d metals, HSE06 missed the measured gap, mostly an edge of absorption, by 0.7 eV on average, and was usually too wide."}, "notes": ["The least direct gap is taken within one spin.", "HSE06 can hold up moments and open a false gap in a compound that is really a metal, as many with one d electron or a mixed valence are.", "Coordinates of k are in the reciprocal axes of the conventional cell.", "The remaining notes are on the crystal's structure and ground state.", "r²SCAN+U can choose the wrong magnetic order, or give one to a crystal that really has none.", "With a U, an order of the d orbitals can distort a crystal far more than it really does."], "caution": "The crystal's structure or ground state is in some doubt; see the notes after the results.", "structure": {"cell": {"a": 8.433, "b": 8.438, "c": 8.612, "alpha": 118.36, "beta": 91.71, "gamma": 118.9}, "sites": [["Fe", "1a", 0, 0, 0], ["Cr", "1a", 0.14, 0.718, 0.8621], ["Cr", "1a", 0.6413, 0.7139, 0.3563], ["Ti", "1a", 0.2817, 0.4208, 0.7116], ["Ti", "1a", 0.4956, 0.0029, 0.5039], ["Ti", "1a", 0.7858, 0.4135, 0.2072], ["P", "1a", 0.0945, 0.9141, 0.5989], ["P", "1a", 0.191, 0.5028, 0.1052], ["P", "1a", 0.3985, 0.229, 0.3241], ["P", "1a", 0.5875, 0.9129, 0.8181], ["P", "1a", 0.6886, 0.4959, 0.8935], ["P", "1a", 0.8899, 0.1927, 0.3947], ["O", "1a", 0.0238, 0.5105, 0.1699], ["O", "1a", 0.0543, 0.3761, 0.5853], ["O", "1a", 0.1003, 0.8795, 0.7557], ["O", "1a", 0.1363, 0.1398, 0.6671], ["O", "1a", 0.1729, 0.2969, 0.0481], ["O", "1a", 0.1899, 0.5355, 0.9419], ["O", "1a", 0.2383, 0.0428, 0.1403], ["O", "1a", 0.2475, 0.8986, 0.5137], ["O", "1a", 0.341, 0.3487, 0.4867], ["O", "1a", 0.3867, 0.6961, 0.2685], ["O", "1a", 0.3903, 0.7401, 0.8094], ["O", "1a", 0.4844, 0.1345, 0.3844], ["O", "1a", 0.5225, 0.5165, 0.8541], ["O", "1a", 0.5491, 0.884, 0.6275], ["O", "1a", 0.5577, 0.4066, 0.3017], ["O", "1a", 0.6298, 0.2662, 0.7404], ["O", "1a", 0.6365, 0.1362, 0.9824], ["O", "1a", 0.709, 0.5252, 0.0849], ["O", "1a", 0.7299, 0.0305, 0.4323], ["O", "1a", 0.742, 0.8794, 0.8408], ["O", "1a", 0.8254, 0.3139, 0.3491], ["O", "1a", 0.8788, 0.6591, 0.8959], ["O", "1a", 0.8968, 0.7403, 0.4392], ["O", "1a", 0.9402, 0.0644, 0.2426]], "relaxed_in": "r²SCAN+U (U = 2.5 eV on Fe, 1 eV on Cr and 1.4 eV on Ti)", "starting_structure": "a calculated one from the Materials Project"}, "values": {"band_gap_eV": 1.03, "gap_type": "indirect, but nearly direct", "valence_top_at": "zone-boundary point k = (0.5, −0.5, 0.5)", "conduction_bottom_at": "Γ", "least_direct_gap_eV": 1.04, "least_direct_gap_at": "Γ", "sizes_of_the_largest_moments_within_atomic_spheres_μB": {"Fe": 3.46, "Cr": 3.27}}, "ground_state": {"method": "r²SCAN+U", "program": "dft", "energy_above_hull_meV_per_atom": 48, "band_gap_eV": 0.59, "magnetic_order": "ferromagnetic", "kind_of_order_is_decided_in_this_method": false}, "notes_on_the_results": {"notes": ["Both edges belong to the minority spin.", "The remaining notes are on the crystal's structure and ground state.", "The crystal's relaxation began in space group R3 with 36 atoms in the primitive cell, and didn't keep that symmetry.", "The magnetic order is undecided, since the lowest states are too close to rank with confidence."]}, "run_times": {"this_property": ["HSE06 single point with band energies, 2 runs (36 atoms, 3×3×3 k-mesh, bands at 9 k-points, spin-polarised): 2.4 to 2.7 min each on 32 vCPUs (AMD EPYC).", "PBEsol+U single point, 2 runs (36 atoms, 8 k-points, spin-polarised): 23 to 36 s each on 4 vCPUs (AMD EPYC).", "PBEsol+U search for the lowest filling of the orbitals (36 atoms, 8 k-points, spin-polarised, light settings): 5.9 min on 4 vCPUs (AMD EPYC).", "Together these used 3.1 vCPU-hours."]}}